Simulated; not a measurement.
{"formula": "Au3NbTe4", "space_group": "P-43m", "property": "point defect", "of": {"defect": "W on Nb's site"}, "method": {"name": "DD-RSH-CAM supercell at one k-point, with the atoms held where r²SCAN+rVV10 left them after a search in PBEsol, and corrected for its size", "program": "VASP 6.6.1, with our DFT code for the band gap and the permittivities, and pydefect 0.10.1 for the correction", "known_error": "Seventeen donors' levels were 0.19 eV from measured ones on average, but the six deeper than 0.1 eV were 0.4 off and the worst 1.7."}, "notes": ["Charges from +1 to −1 were calculated, in a supercell of 48 atoms whose images lie 10.8 Å apart. There, at one mean-value k-point, away from Γ, VASP relaxed twelve defect structures with PBEsol, and then, with r²SCAN+rVV10, the best at each charge that the defect held. A relaxation stops, often at its first step in the second functional, once it is predicted to gain under 4 meV more in the first or 8 meV in the second, and that gain is counted. One that runs out of steps may have up to 50 meV left. The size correction (after Kumagai and Oba) uses a static permittivity of 11.1.", "Where W has a partly filled d or f shell, its levels are less sure, since its structures and spins come from semilocal functionals, and a hybrid too can misplace such a shell.", "Each charge's spin was chosen at a k-point that splits degenerate levels, and in PBEsol unless another came close there, so a higher one may be the true one. Only the nearest neighbours are listed, so longer bonds may be left out.", "Spin–orbit coupling is left out, though it is strong in the 5d shell of W, so any level or spin that involves that shell is less sure.", "The remaining notes are on the crystal's structure and ground state.", "Without spin–orbit coupling, a narrow gap in r²SCAN+rVV10 of a compound of Sb, Te, Hg or Tl can be too wide as well as too narrow."], "caution": "Some of these results are doubtful; see the notes after them.", "structure": {"cell": {"a": 6.209}, "sites": [["Au", "3c", 0, 0.5, 0.5], ["Nb", "1b", 0.5, 0.5, 0.5], ["Te", "4e", 0.2462, 0.2462, 0.2462]], "relaxed_in": "r²SCAN+rVV10", "starting_structure": "a calculated one from the Alexandria database"}, "values": {"host_band_gap_eV": 1.66, "stable_charges": [1, 0, -1], "transition_levels": [{"charges": "+1/0", "above_valence_band_eV": 0.86, "below_conduction_band_eV": 0.8}, {"charges": "0/-1", "above_valence_band_eV": 1.34, "below_conduction_band_eV": 0.32}]}, "ground_state": {"method": "r²SCAN+rVV10", "program": "our DFT code", "energy_above_hull_meV_per_atom": 1, "magnetic_order": "none"}, "notes_on_the_results": {"notes": ["VASP then ran DD-RSH-CAM on four of the defect's structures and on the perfect cell, with the atoms held. Those are the states that were stable in r²SCAN or might become so, with any other spin that lay lowest in PBEsol but that neither of the two could hold, and the hybrid hasn't tested any other charge. The valence-band top is the perfect cell's highest level, moved by r²SCAN's step from its k-point to the true top, and the gap of 1.7 eV is DD-RSH-CAM's by our DFT code. These values leave out spin–orbit coupling, which narrows the ground state's gap by 0.09 eV. DD-RSH-CAM's share of exact exchange falls from 100% at short range to 10% at long range, which is the inverse of the crystal's electronic permittivity, and is half way between at 0.4 Å. Where a band edge is made of d levels whose shell isn't full, DD-RSH-CAM's gap can be far too wide: by 1 to 3 eV in the monoxides from MnO to NiO (Liu et al., 2020, J. Phys.: Condens. Matter 32, 015502). In our tests it is 0.7 eV too wide in TiO₂, whose shell is empty, and in LiCoO₂, whose cobalt has no moment, it is 6.5 eV where HSE06 gives 4.2.", "As the Fermi level rises through the gap, the defect's charge goes from +1 to 0, then −1. (+1/0) lies 0.86 eV above the valence-band top and 0.80 eV below the conduction-band bottom. (0/−1) lies 1.34 eV above the valence-band top and 0.32 eV below the conduction-band bottom.", "Counting from the valence-band top, the study from r²SCAN+rVV10's energies, in HSE06's gap of 1.6 eV, has (+1/0) at 0.96 eV; (0/−1) at 1.32 eV. That puts (+1/0) 0.61 eV and (0/−1) 0.26 eV below HSE06's conduction-band bottom.", "At a charge of +1, it has 4 Te at 2.67 Å and 6 Au at 3.11 Å, where Nb had 4 Te at 2.73 Å and 6 Au at 3.10 Å. At a charge of 0, with one unpaired electron and 85% of the atoms' spin on one W, it has 4 Te at 2.68 Å and 6 Au at 3.06 to 3.14 Å, where Nb had 4 Te at 2.73 Å and 6 Au at 3.10 Å. At a charge of −1, with two unpaired electrons and 86% of the atoms' spin on one W, it has 4 Te at 2.70 Å and 6 Au at 3.05 to 3.26 Å, where Nb had 4 Te at 2.73 Å and 6 Au at 3.10 Å.", "In r²SCAN another spin lay about as low at a charge of −1. The hybrid may not have been run with that spin, so such a charge may be more stable than it seems here."]}, "run_times": {"this_property": ["Our DFT code, r²SCAN DFPT permittivity and Born charges with their ground state (8 atoms, 5×5×5 k-mesh, further k-points of its own for the field's response): 20 s on 16 vCPUs (AMD EPYC).", "Our DFT code, RPA@r²SCAN dielectric matrix at one q-point with its ground state (8 atoms, 4 k-points, 998 empty bands, 150 eV screening cutoff): 18 s on 16 vCPUs (Intel Xeon).", "Our DFT code, DD-RSH-CAM single point (8 atoms, 54 k-points): 55 s on 16 vCPUs (Intel Xeon).", "Our DFT code, DD-RSH-CAM's screened stand-in single point with band energies (8 atoms, 54 k-points, bands at 4 k-points): 2.2 min on 16 vCPUs (Intel Xeon).", "Our DFT code, r²SCAN single point, 2 runs (8 atoms): 8 s (54 k-points) and 11 s (256 k-points) on 4 vCPUs (AMD EPYC).", "Our DFT code, r²SCAN single point with band energies, 2 runs (8 atoms, 54 k-points): 11 s (bands at 14 k-points) and 13 s (bands at 19 k-points) on 4 vCPUs (AMD EPYC).", "Our DFT code, HSE06 single point with band energies (8 atoms, 54 k-points, bands at 4 k-points): 65 s on 16 vCPUs (AMD EPYC).", "Our DFT code, r²SCAN single point with band energies (8 atoms, 5×5×5 k-mesh, bands at 4 k-points): 12 s on 4 vCPUs (AMD EPYC).", "Our DFT code, r²SCAN DFPT Γ-point phonons, permittivity and Born charges with their ground state (8 atoms, 5×5×5 k-mesh, further k-points of its own for the field's response): 48 s on 16 vCPUs (AMD EPYC).", "pydefect, finite-size charge corrections, 18 runs: 1 to 3 s each on 4 vCPUs (AMD EPYC), summing to 41 s.", "Its runs, timed or not, include those on the perfect crystal, and the semilocal search for the defect's structures."]}}